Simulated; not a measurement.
{"formula": "HfN", "space_group": "P6_3/mmc", "property": "optical response and colour of a metal", "method": {"name": "r²SCAN", "program": "dft", "known_error": "In our tests on 21 metals, its reflectance near 633 nm missed the measured one by 4 percentage points in the median, but by 19 to 28 in copper, TiN and AuAl₂, and in an earlier test by 38 in VN."}, "notes": ["The spectrum is that of independent particles, without local fields or spin–orbit coupling. The free electrons' damping isn't calculated, but taken as 0.1 eV. The transitions between bands are smeared by 0.1 eV, and their lifetimes, which would smooth peaks and dips, are left out.", "A reflectance is a flat surface's at normal incidence, and the colour is that of its mirror reflection in daylight. They and ε are means over polarisations. The film is free-standing and has that mean ε, and the sunlight is AM1.5G. The sphere is far smaller than the wavelength, and a value for a range is a mean over photon energy. The dip is the lowest clear local minimum from 390 to 750 nm, and its place is only rough.", "The lowest plasmon is taken as the first energy at which ε₁ rises through zero with an ε₂ under 2, or under 5 if that zero is sharp. The strongest peak of energy loss can lie far higher. Over 8 eV ε₁ often grazes zero, so the plasmon can be many eV wide, and another zero could have counted. Its energy hasn't been tested against measurement."], "caution": "The crystal's structure or ground state is in some doubt; see the notes after the results.", "structure": {"cell": {"a": 3.144, "c": 5.426}, "sites": [["Hf", "2c", "1/3", "2/3", 0.25], ["N", "2a", 0, 0, 0]], "relaxed_in": "r²SCAN", "starting_structure": "a calculated one from the Alexandria database"}, "values": {"unscreened_plasma_energy_of_free_electrons_eV": 5.41, "least_unscreened_plasma_energy_over_polarisations_eV": 3.73, "polarisation_of_plasmon_and_onset": "along c", "lowest_plasmon_eV": 14.63, "interband_onset_eV": 2.24, "reflectance_percent": {"450 nm": 28, "550 nm": 32, "633 nm": 49, "650 nm": 50}, "permittivity_at_633_nm": {"ε1": 2.1, "ε2": 4.5}, "dip_in_reflectance": {"wavelength_nm": 520, "reflectance_percent": 27}, "interband_ε2": {"0.5 eV": 6.2, "0.75 eV": 6.5, "1 eV": 5.1, "1.25 eV": 5.0, "1.5 eV": 4.5, "2 eV": 4.0, "3 eV": 4.9, "5 eV": 9.7}, "colour_CIELAB": {"L*": 67, "a*": 14, "b*": 13, "C*": 19}, "sunlight_absorbed_by_an_opaque_piece_percent": 51, "daylight_through_a_10_nm_film_percent": 62, "width_of_hyperbolic_range_eV": 0.35, "absorption_of_a_small_sphere_in_water_um2_per_um3": {"400 to 700 nm": 22, "700 to 1350 nm": 7.3}, "mean_interband_ε2_from_800_to_2500_nm": 5.4}, "measured": ["Measured on HfN (Fm-3m): plasma energy 7.3 eV (film, 295 K, Drude-Lorentz fit to published optical spectra).", "Measured on HfN (Fm-3m): plasma energy 8.09 eV (film, 295 K, Drude-Lorentz fit to published optical spectra)."], "ground_state": {"method": "r²SCAN", "program": "dft", "energy_above_hull_meV_per_atom": 52, "magnetic_order": "none"}, "notes_on_the_results": {"notes": ["The free electrons' plasma energy is 5.41 eV (3.7 across c and 7.7 along c). The plasmon is given for light polarised along c, where the crystal conducts best. That polarisation's ε₁ first rises through zero at 2.36 eV, but with an ε₂ of 2.9 that is too damped to count as a plasmon. With such a loss a zero counts only if its width is under a fifth of its energy, and this one's width is 0.92 eV. The lowest zero that is sharp, or has little loss, is the plasmon at 14.63 eV.", "Up to 8 eV, the mean ε₂ of the transitions between bands has a local peak of 12 at 4.8 eV. For light polarised along c, the ε₂ of the transitions between bands first reaches 1 at 2.24 eV. A clear window, in which it stays under 1 just above the plasmon, is looked for only where the plasmon lies under 5 eV.", "At 633 nm, by axis, ε is 6.5 + 6.2i across c and −6.8 + 1.0i along c. Depending on the polarisation, it reflects 28% across c and 90% along c, a contrast of 62 points.", "Between 0.5 and 5 eV, a small sphere of it in water absorbs with its most prominent peak at 2.13 eV, where its cross-section for each volume is 85 μm² per μm³ and ε is −3.5 + 0.96i for the polarisation that absorbs most. The sphere's plasmon needs ε₁ near −3.5 and a small ε₂.", "From 1.88 eV to 2.23 eV the crystal is hyperbolic: ε₁ is negative for one polarisation and positive for another, and in both larger in size than ε₂. The loss matters least at 2.22 eV, where ε is 7.2 + 5.9i across c and −1.8 + 1.3i along c. Its lower end is set by the positive ε₁, and just beyond it ε is 6.3 + 6.3i across c. Its upper end is set by the negative ε₁, and just beyond it ε is −1.4 + 1.5i along c.", "The remaining notes are on the crystal's structure and ground state.", "The crystal lies 52 meV per atom above another structure of this formula, one from OQMD in space group P6_3/mmc too but with its atoms arranged differently.", "Another structure of this formula, a measured one (COD 1539063) in space group Fm-3m, lies 13 meV per atom below the crystal."]}, "run_times": {"this_property": ["r²SCAN single point with independent-particle optics (4 atoms, 1,568 k-points, 58 bands, k·p interpolation between the k-points): 36 s on 4 vCPUs (AMD EPYC)."]}}